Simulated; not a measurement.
{"material": "amorphous Ge₃₂Si₁₄As₁₁Se₄₃", "family": "chalcogenide glasses", "design": {"Ge": 32, "As": 11, "Sb": 0, "Si": 14, "Ga": 0, "chalcogens": {"Se": 100}}, "nominal_atomic_percent": {"Ge": 32, "Si": 14, "As": 11, "Se": 43.0}, "method": "A learned potential (a NEP fitted to r²SCAN-D3) cooled 16 melts of about 400 atoms from 1400 K at 0.5 K/ps in LAMMPS. The melts were cooled under 0.1 GPa, which was then released. The densities and neighbours are the potential's, at 300 K, over the 16 that stayed amorphous. The mean coordination counts an atom's neighbours, which lie within 1.18 times the sum of the covalent radii. The neighbours are counted in the same way. The rest are means over small cells, which the potential quenched faster. r²SCAN-D3 in the DFT code relaxed the atoms without spin, in a cell whose volume the potential had set, and HSE06 was run on the result. A gap lies between a cell's highest filled and lowest empty levels at Γ. The gap without tail states leaves about four orbitals per hundred atoms out of each band. The formation energy is from the elements' crystals, with no correction. The quench is many orders of magnitude faster than any real melt's, and the glass has no hydrogen or pores, so a deposited film may be denser or lighter. This composition may crystallise or unmix when it is really melted. In tests r²SCAN-D3 lowered the potential's resting cells by 20 to 75 meV/atom, so the potential's structures are approximate.", "check_against_measurements": {"summary": "This method's density was compared with 44 bulk chalcogenide glasses. It was 5% low on average and 12% low at worst, and a change between any two was off by 4.4% (root mean square). Between like glasses of one series it did no better than keeping the volume of an atom constant. The error follows the composition, for a reason that is unchecked. Ge–As–Se glasses with at most 25% Ge and at least 60% Se were 6 to 10% too light and GeS₂ 12%, while selenides with 33 to 40% Ge were within 2%, glasses with Ga within about 3%, and tellurides 0 to 5% too light. The number density is the same quantity over the known mean mass, so it has the same errors. No deposited film was compared, and nor was any gap, formation energy or coordination number.", "properties": {"density": {"bar": "met", "least_change_taken_as_resolved": "13%"}, "number density": {"bar": "met", "least_change_taken_as_resolved": "13%"}}}, "density_g_per_cm3": {"mean": 4.194, "standard_error": 0.008}, "atoms_per_nm3": {"mean": 36.406, "standard_error": 0.067}, "mean_coordination": {"mean": 3.031, "standard_error": 0.004}, "formation_energy_ev_per_atom": {"mean": -0.127, "standard_error": 0.003}, "r2scan_gap_ev": {"mean": 0.622, "standard_error": 0.051}, "r2scan_gap_without_tail_states_ev": {"mean": 1.393, "standard_error": 0.036}, "hse06_gap_ev": {"mean": 0.91, "standard_error": 0.06}, "hse06_gap_without_tail_states_ev": {"mean": 1.782, "standard_error": 0.043}, "each_glass_density_g_per_cm3": [4.182, 4.213, 4.167, 4.191, 4.141, 4.229, 4.171, 4.191, 4.215, 4.241, 4.21, 4.189, 4.182, 4.197, 4.14, 4.243], "neighbours": {"As": {"As": {"number": 0.58, "distance_angstrom": 2.479}, "Ge": {"number": 1.714, "distance_angstrom": 2.517}, "Si": {"number": 0.784, "distance_angstrom": 2.397}, "Se": {"number": 0.085, "distance_angstrom": 2.449}}, "Ge": {"As": {"number": 0.589, "distance_angstrom": 2.517}, "Ge": {"number": 1.345, "distance_angstrom": 2.527}, "Si": {"number": 0.141, "distance_angstrom": 2.426}, "Se": {"number": 1.627, "distance_angstrom": 2.489}}, "Si": {"As": {"number": 0.616, "distance_angstrom": 2.397}, "Ge": {"number": 0.321, "distance_angstrom": 2.426}, "Si": {"number": 0.145, "distance_angstrom": 2.367}, "Se": {"number": 2.917, "distance_angstrom": 2.3}}, "Se": {"As": {"number": 0.022, "distance_angstrom": 2.449}, "Ge": {"number": 1.211, "distance_angstrom": 2.489}, "Si": {"number": 0.95, "distance_angstrom": 2.3}}}, "small_cells": {"asked": 6, "relaxed": 6, "with_hse06": 6, "whose_relaxation_ended_early": 0, "with_crystalline_order": 0}, "run_times": ["a learned potential's quench at 0.5 K/ps in LAMMPS, 4 melts to a run, 4 runs (400 atoms): 4,654 to 4,736 s each on 4 vCPUs (Intel Xeon).", "a learned potential's quench of 6 small cells in LAMMPS (78 atoms): 239 s on 4 vCPUs (AMD EPYC).", "r²SCAN-D3 relaxation, 6 runs (77 to 82 atoms): 82 to 330 s each on 16 vCPUs (AMD EPYC, Intel Xeon).", "r²SCAN-D3 single point, 6 runs (77 to 82 atoms): 9 to 20 s each on 16 vCPUs (AMD EPYC, Intel Xeon).", "HSE06 single point, 6 runs (77 to 82 atoms): 37 to 69 s each on 16 vCPUs (Intel Xeon)."]}